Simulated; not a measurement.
{"formula": "Sn6TeSe3S2", "space_group": "C2/m", "property": "plasma frequency and Fermi velocity", "method": {"name": "r²SCAN+rVV10", "program": "The DFT code and BoltzTraP2 26.3.1", "known_error": "In our tests on 28 metals, its plasma frequencies missed the measured ones by 13% in the median and were mostly too high, most of all in the magnets Fe and FeSn, at 1.7 and 2.6 times the measured."}, "notes": ["BoltzTraP2 interpolated the bands from 4057 irreducible k-points. The sums over the Fermi surface are at 300 K, without spin–orbit coupling. The plasma frequency is Drude's, unscreened. All electrons are taken to have one mean free path λ, which isn't calculated. Correlations that make electrons heavier are left out."], "caution": "Some of these results are doubtful; see the notes after them.", "structure": {"cell": {"a": 17.754, "b": 4.16, "c": 8.894, "beta": 96.7}, "sites": [["Sn", "4i", 0.177, 0, 0.5768], ["Sn", "4i", 0.1784, 0, 0.0813], ["Sn", "4i", 0.4934, 0, 0.7347], ["Te", "2a", 0, 0, 0], ["Se", "2c", 0, 0, 0.5], ["Se", "4i", 0.3427, 0, 0.229], ["S", "4i", 0.3319, 0, 0.7349]], "relaxed_in": "r²SCAN+rVV10", "starting_structure": "a calculated one from the Alexandria database"}, "values": {"plasma_frequency_eV": 1.12, "rms_fermi_velocity_1e5_m_per_s": 5.25, "resistivity_times_mean_free_path_1e-16_ohm_m2": 215, "lowest_plasma_frequency_eV": 0.93, "highest_plasma_frequency_eV": 1.23, "resistivity_times_mean_free_path_along_best_axis_1e-16_ohm_m2": 174, "resistivity_times_mean_free_path_along_worst_axis_1e-16_ohm_m2": 307}, "ground_state": {"method": "r²SCAN+rVV10", "program": "dft", "energy_above_hull_meV_per_atom": 65, "magnetic_order": "none"}, "notes_on_the_results": {"notes": ["The plasma frequency is 1.23 eV at 21° from [101], 1.18 along b and 0.93 at 16° from [10−1], with a root mean square of 1.12. On their own k-mesh, these sums have 0.047 states per eV and atom at the Fermi level.", "The resistivity times λ is 174 × 10⁻¹⁶ Ω m² at 25° from [101], 203 along b and 307 at 12° from [10−1], with a harmonic mean of 215.", "In this method it has few carriers, whose number rests on a slight overlap of the bands, so these figures are only rough.", "The remaining notes are on the crystal's structure and ground state.", "The crystal's relaxation moved far from the starting structure."]}, "run_times": {"this_property": ["r²SCAN+rVV10 single point with band energies, 11 runs (12 atoms, 80 k-points): from 14 s (bands at 69 k-points) to 84 s (bands at 1,352 k-points) on 16 vCPUs (AMD EPYC), summing to 8.2 min.", "BoltzTraP2, band interpolation and Boltzmann transport, 4 runs (12 atoms): from 3 s (4 bands, 181 irreducible k-points) to 12 s (4 bands, 1,352 irreducible k-points) on 4 vCPUs (AMD EPYC), summing to 24 s.", "BoltzTraP2, band interpolation and Boltzmann transport (12 atoms, 4 bands, 4,057 irreducible k-points): 35 s on 32 vCPUs (AMD EPYC).", "Together these used 2.5 vCPU-hours."]}}